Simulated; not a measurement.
{"formula": "CaLa2Pt4Ga3", "space_group": "P-4m2", "property": "plasma frequency and Fermi velocity", "method": {"name": "r²SCAN", "program": "The DFT code and BoltzTraP2 26.3.1", "known_error": "In our tests on 28 metals, its plasma frequencies missed the measured ones by 13% in the median and were mostly too high, most of all in the magnets Fe and FeSn, at 1.7 and 2.6 times the measured."}, "notes": ["BoltzTraP2 interpolated the bands from 616 irreducible k-points. The sums over the Fermi surface are at 300 K, without spin–orbit coupling. The plasma frequency is Drude's, unscreened. All electrons are taken to have one mean free path λ, which isn't calculated. Correlations that make electrons heavier are left out."], "values": {"plasma_frequency_eV": 3.85, "rms_fermi_velocity_1e5_m_per_s": 4.28, "resistivity_times_mean_free_path_1e-16_ohm_m2": 15.0, "lowest_plasma_frequency_eV": 2.87, "highest_plasma_frequency_eV": 4.26, "resistivity_times_mean_free_path_along_best_axis_1e-16_ohm_m2": 11.9, "resistivity_times_mean_free_path_along_worst_axis_1e-16_ohm_m2": 31.3}, "structure": {"cell": {"a": 4.293, "c": 11.316}, "sites": [["Ca", "1a", 0, 0, 0], ["La", "2g", 0, 0.5, 0.2697], ["Pt", "1c", 0.5, 0.5, 0.5], ["Pt", "1d", 0, 0, 0.5], ["Pt", "2g", 0, 0.5, 0.8407], ["Ga", "1b", 0.5, 0.5, 0], ["Ga", "2g", 0, 0.5, 0.6185]], "relaxed_in": "r²SCAN", "starting_structure": "a calculated one from the Alexandria database"}, "ground_state": {"method": "r²SCAN", "program": "dft", "energy_above_hull_meV_per_atom": 91, "magnetic_order": "none"}, "notes_on_the_results": {"notes": ["The plasma frequency is 4.26 eV in the ab plane and 2.87 along c, with a root mean square of 3.85. On their own k-mesh, these sums have 0.65 states per eV and atom at the Fermi level.", "The resistivity times λ is 11.9 × 10⁻¹⁶ Ω m² in the ab plane and 31.3 along c, with a harmonic mean of 15.0."]}, "run_times": {"this_property": ["r²SCAN single point with band energies (10 atoms, 256 k-points, bands at 50 k-points): 46 s on 4 vCPUs (Intel Xeon).", "r²SCAN single point with band energies, 6 runs (10 atoms, 256 k-points): from 16 s (bands at 105 k-points) to 81 s (bands at 320 k-points) on 16 vCPUs, summing to 3.3 min.", "BoltzTraP2, band interpolation and Boltzmann transport, 4 runs (10 atoms, 8 bands): from 3 s (50 irreducible k-points) to 7 s (616 irreducible k-points) on 4 vCPUs (AMD EPYC), summing to 18 s.", "Together these used 57 vCPU-minutes."]}}